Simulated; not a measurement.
{"formula": "Zn4Si2O7(OH)2·H2O", "space_group": "Imm2", "property": "the elastic constants, and the bulk, shear and Young's moduli", "method": {"name": "small strains, starting from the crystal as relaxed in rVV10", "program": "VASP 6.6.1", "run_in": "rVV10", "as_run": ["VASP strained the relaxed crystal, in rVV10."], "in_general": "The cell is strained slightly along each independent direction, its atoms are relaxed, and the elastic constants are read from the stresses, in the ground state's own method and magnetic order. The moduli are Hill's means for a dense polycrystal at 0 K. They say how a perfect crystal gives at first, and nothing of when it yields or breaks. Our DFT code, VASP or ABINIT gives the forces and stresses, and our own scripts fit the constants to them. Outside our DFT code they also relax the atoms, and they correct VASP's stress for its cutoff."}, "notes": ["VASP strained the relaxed crystal, in rVV10."], "caution": "Some of these results are doubtful; see the notes after them.", "structure": {"cell": {"a": 8.489, "b": 10.868, "c": 5.146}, "sites": [["Zn", "8e", 0.2048, 0.1611, 0], ["H", "4c", 0.3813, 0, 0.1753], ["H", "4c", 0.4109, 0, 0.6472], ["Si", "4d", 0, 0.1455, 0.5067], ["O", "2a", 0, 0, 0.5975], ["O", "2b", 0, 0.5, 0.0254], ["O", "4c", 0.3102, 0, 0.0257], ["O", "4d", 0, 0.1634, 0.1908], ["O", "8e", 0.1608, 0.2047, 0.6334]], "relaxed_in": "rVV10", "starting_structure": "a measured one from the Crystallography Open Database"}, "values": {"bulk_modulus_in_GPa": null, "shear_modulus_in_GPa": null, "Young's_modulus_in_GPa": null}, "notes_on_the_results": {"notes": ["Stiffness: a strain of about 1% moves atoms by up to 0.54 Å, too far for the stresses to be taken as linear in it, so there are no reliable elastic constants. The crystal is very soft along that motion, or unstable. Atoms of the site H1 move furthest, one of them roughly along [10−2], under the strain ε₂ = −1%, ε₅ = +1.5% (x along a and y in the plane of a and b).", "A linear fit to the stresses all the same gives, in GPa, C₁₁ = 108, C₁₂ = 78.2, C₁₃ = 52.4, C₂₂ = 135, C₂₃ = 52.0, C₃₃ = 113, C₄₄ = 14.9, C₅₅ = 3.5, C₆₆ = 19.2 (atoms relaxed under strains of about 1%, x along a and y in the plane of a and b). Hill's mean of those gives a bulk modulus of 79.2 GPa and a shear modulus of 14.7 GPa. These numbers may be far off, and don't count as results."]}, "run_times": {"this_calculation": ["The learned potential PET-OMat, finite-difference Hessian to precondition DFT's relaxation, 6 runs (20 atoms): 20 to 24 s each on 4 vCPUs (AMD EPYC), summing to 2.1 min.", "VASP, rVV10 relaxation in a fixed cell for the elastic constants, unconverged, 2 runs (20 atoms, 96 k-points, 26 steps): 29 to 31 min each on 32 vCPUs (AMD EPYC).", "VASP, rVV10 single point for the elastic constants, 2 runs (20 atoms, 96 k-points): 1.7 to 1.9 min each on 32 vCPUs (AMD EPYC).", "VASP, rVV10 relaxation in a fixed cell for the elastic constants, 4 runs (20 atoms, 96 k-points): from 4.7 min (3 steps) to 6.1 min (4 steps) on 32 vCPUs (AMD EPYC), summing to 20 min.", "Together these used 45 vCPU-hours."]}}